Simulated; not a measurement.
{"formula": "NbTe2", "space_group": "C2/m", "property": "electric field gradients and quadrupole couplings", "method": {"name": "r²SCAN+rVV10", "program": "dft", "known_error": "In our tests on 74 crystals, 83 quadrupole couplings of various elements lay typically 10% from the measured ones, and within 25% four times in five, though small ones can be far off."}, "notes": ["The gradients are for atoms at rest. Vzz is the tensor's principal value of largest size. A coupling is the size of eQVzz/h, for the isotope's tabulated quadrupole moment Q (Stone, IAEA, INDC(NDS)-0833, 2021). A site's number counts its element's sites in the structure's order.", "Spin–orbit coupling is left out, which can move the gradients at and beside Te. In our tests it moved some heavy elements' by next to nothing, and Bi's in Bi₂Se₃ by over half."], "caution": "Some of these results are doubtful; see the notes after them.", "structure": {"cell": {"a": 14.747, "b": 3.677, "c": 9.447, "beta": 110.58}, "sites": [["Nb", "2a", 0, 0, 0], ["Nb", "4i", 0.362, 0, 0.7107], ["Te", "4i", 0.0041, 0, 0.3067], ["Te", "4i", 0.2956, 0, 0.381], ["Te", "4i", 0.3516, 0, 0.9874]], "relaxed_in": "r²SCAN+rVV10", "starting_structure": "a measured one from the Crystallography Open Database"}, "values": {"sites": {"Nb1": {"Vzz_1e21_V_per_m2": -5.34, "asymmetry": 0.78, "Vzz_axis": "towards a neighbouring Te", "isotope": "93Nb", "quadrupole_coupling_size_MHz": 41.3, "highest_NQR_line_MHz": 6.53}, "Nb2": {"Vzz_1e21_V_per_m2": -5.66, "asymmetry": 0.87, "Vzz_axis": "at 25° to its shortest bond (to Te)", "isotope": "93Nb", "quadrupole_coupling_size_MHz": 43.8, "highest_NQR_line_MHz": 6.83}, "Te1": {"Vzz_1e21_V_per_m2": 13.1, "asymmetry": 0.96}, "Te2": {"Vzz_1e21_V_per_m2": 10.8, "asymmetry": 0.76}, "Te3": {"Vzz_1e21_V_per_m2": -18.4, "asymmetry": 0.11}}}, "ground_state": {"method": "r²SCAN+rVV10", "program": "dft", "energy_above_hull_meV_per_atom": 0, "magnetic_order": "none"}, "notes_on_the_results": {"notes": ["By Löwdin's projections, Nb1's d orbitals hold 4.43 electrons, and dxy + dx²−y² − (dxz + dyz)/2 − dz² is −0.35, with z along the axis of Vzz; Nb2's d orbitals hold 4.34 electrons, and dxy + dx²−y² − (dxz + dyz)/2 − dz² is −0.19, with z along the axis of Vzz. These counts move charge from anions to cations, so they compare only between sites with like neighbours, and to about 0.03 electron. A positive imbalance makes Vzz more positive, but uneven p orbitals, which aren't counted, often outweigh it.", "At Te1, Te2 and Te3, a coarser mesh of k-points may change the gradient by up to a quarter, or by 0.04 × 10²¹ V/m² where it is small.", "Where the asymmetry is near 1, Vzz's sign and axis say little."]}, "run_times": {"this_property": ["r²SCAN+rVV10 single point with electric field gradients, 2 runs (9 atoms): 26 s (875 k-points) and 39 s (1,620 k-points) on 16 vCPUs.", "r²SCAN+rVV10 single point (9 atoms, 441 k-points): 26 s on 16 vCPUs (Intel Xeon).", "Together these used 24 vCPU-minutes."]}}